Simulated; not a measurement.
{"material": "HfO2 with Al on 6.25% of the cation sites and F on 3.12% of the anion sites, stress-free", "wanted": "its permittivity, stiffness and piezoelectric constants", "series": ["Fluorite oxides with 2 Al on cation sites and 2 F on anion sites, in a cell of 32 formula units, stress-free: the host changes", "HfO2 with n Al on cation sites and n F on anion sites, in a cell of 32 formula units, stress-free: the number n changes", "HfO2 with 2 X on cation sites and 2 F on anion sites, in a cell of 32 formula units, stress-free: the element X changes", "HfO2 with 2 Al on cation sites and 2 X on anion sites, in a cell of 32 formula units, stress-free: the element X changes"], "method": "Plane-wave PAW DFT in our DFT code, at 0 K, in a neutral periodic cell of 32 formula units, Hf30Al2O62F2, with a smooth cutoff centred at 570 eV (510 in HSE06). Structures were searched with the learned potential PET-MAD, and relaxed on the forces of r²SCAN+rVV10. The cations are in one fixed quasi-random arrangement. Vacancies and guest anions are on the lowest sites that a search of each stress-free phase found. The search for the tetragonal phase leans against forms in which Hf and Zr lose their eighth bond, so such a form can lie lower. The cell's edges are relaxed and its angles held, but for the monoclinic one. Values in r²SCAN, PBEsol, LDA and HSE06 are each relaxed again in that functional, on its own lattice. Gaps are between the last filled and the first empty level on four k-points that include Γ, after a search for lower electronic states. Optical permittivities and Born charges are by perturbation theory, on k-points that our DFT code refines. The ions' harmonic response, the stiffness and the Berry phases are by finite differences on the k-point (¼, ¼, ¼), and in HSE06 on those four points.", "definitions": "Permittivities are relative and at fixed strain, stiffnesses are at fixed field, and piezoelectric constants are the proper ones. All are those of one domain, with no part from moving walls, hopping defects or a change of phase. Axes 1, 2 and 3 are x, y and z, which lie along or near each cell's a, b and c. In the polar phase a is the long axis, and c points along the polarisation as counted from the fluorite structure. The tetragonal phase has a cell like the fluorite's, and its fourfold axis is that of its largest shift, which is usually a. d33f is along c, with the plane across it clamped. A mean is a third of the trace. The effective polar frequency is that at which one vibration with all the Born charges' strength would give the ions' part of the permittivity. The shifts are means along axis 3, for a field or a strain along it, and linearity is tested only there. Coordinations are Hoppe's effective ones.", "known_errors": ["Mean errors of r²SCAN+rVV10 against measurements at room temperature, with marks that were set beforehand: monoclinic and polar fluorites' static permittivity, 17% on 4 values (mark 25%); bulk yttria-stabilised zirconia's static permittivity, 21% on 4 values (mark 20%) and 44% on 1 change with doping, which misses; doped tetragonal and cubic films' static permittivity, 41% on 6 values (mark 25%), which misses; yttria-stabilised zirconia's optical permittivity, 9% on 1 value (mark 10%).", "For HfO2 and its alloys alone, the sizes were off by these amounts: static permittivity −31 to +145% (8 values).", "For ZrO2 and its alloys alone, the sizes were off by these amounts: static permittivity −11 to +27% (6 values); optical permittivity +9% (1 value).", "Laboratories differ by up to about half on these permittivities. Stiffnesses, piezoelectric constants, strained films and uncompensated vacancies weren't checked against measurements.", "Against denser k-meshes, in one or two doped cells, the semilocal permittivities, stiffnesses and e33 moved by 0.2% at most, and the shears' e by under 2%, but the one k-point splits tetragonal HfO2's two equal principal values by up to 6%.", "In 16 polar cells VASP, along our DFT code's patterns of shifts, differed on average by 2.9% in the ions' part of ε33, 3.7% in e33 and 0.6% in C33.", "In 3 doped hafnias, the standard deviation between two or three quasi-random arrangements was 0 to 2% in the monoclinic phase's mean static permittivity, 1 to 5% in the polar one's, 18 to 39% in the tetragonal one's and 7 to 43% in e33.", "In 5 doped zirconias, the standard deviation between two or three quasi-random arrangements was 0 to 1% in the monoclinic phase's mean static permittivity, 1 to 10% in the polar one's, 2 to 7% in the tetragonal one's and 3 to 32% in e33."], "doubts": ["Some of these results are doubtful; see the notes after them."], "phases": {"polar orthorhombic (Pca2₁)": {"mean_static_permittivity": {"r²SCAN+rVV10": 21.6, "r²SCAN": 22.1, "PBEsol": 23.1, "LDA": 22.0, "HSE06": 21.4}, "static_permittivity_11_22_33": {"r²SCAN+rVV10": [19.5, 22.7, 22.6], "r²SCAN": [19.2, 23.9, 23.2], "PBEsol": [21.2, 24.5, 23.6], "LDA": [20.3, 23.2, 22.5], "HSE06": [18.5, 23.0, 22.7]}, "mean_optical_permittivity": {"r²SCAN+rVV10": 4.58, "r²SCAN": 4.56, "PBEsol": 4.97, "LDA": 5.0, "HSE06": 4.29}, "e33_C_per_m2": {"r²SCAN+rVV10": -1.58, "r²SCAN": -1.44, "PBEsol": -1.55, "LDA": -1.66, "HSE06": -1.46}, "e31_C_per_m2": {"r²SCAN+rVV10": -2.2, "r²SCAN": -2.48, "PBEsol": -2.17, "LDA": -1.83, "HSE06": -2.52}, "e32_C_per_m2": {"r²SCAN+rVV10": -1.44, "r²SCAN": -1.5, "PBEsol": -1.39, "LDA": -1.34, "HSE06": -1.48}, "e15_C_per_m2": {"r²SCAN+rVV10": -0.72, "r²SCAN": -0.65, "PBEsol": -0.78, "LDA": -0.7, "HSE06": -0.63}, "e24_C_per_m2": {"r²SCAN+rVV10": 0.66, "r²SCAN": 0.67, "PBEsol": 0.66, "LDA": 0.58, "HSE06": 0.57}, "d33_pm_per_V": {"r²SCAN+rVV10": -2.7, "r²SCAN": -1.8, "PBEsol": -3.0, "LDA": -3.3, "HSE06": -1.9}, "d31_pm_per_V": {"r²SCAN+rVV10": -5.7, "r²SCAN": -7.0, "PBEsol": -6.1, "LDA": -4.1, "HSE06": -7.5}, "d32_pm_per_V": {"r²SCAN+rVV10": -0.5, "r²SCAN": -0.9, "PBEsol": 0.0, "LDA": -0.4, "HSE06": -0.8}, "d15_pm_per_V": {"r²SCAN+rVV10": -11.8, "r²SCAN": -9.8, "PBEsol": -15.5, "LDA": -11.3, "HSE06": -9.6}, "d24_pm_per_V": {"r²SCAN+rVV10": 8.7, "r²SCAN": 8.3, "PBEsol": 9.8, "LDA": 6.9, "HSE06": 6.5}, "d33f_pm_per_V": {"r²SCAN+rVV10": -4.2, "r²SCAN": -3.68, "PBEsol": -4.5, "LDA": -4.53, "HSE06": -3.7}, "C11_C22_C33_GPa": {"r²SCAN+rVV10": [351, 397, 402], "r²SCAN": [322, 396, 402], "PBEsol": [338, 380, 382], "LDA": [383, 404, 400], "HSE06": [311, 402, 404]}, "C23_C13_C12_GPa": {"r²SCAN+rVV10": [135, 98, 133], "r²SCAN": [132, 90, 121], "PBEsol": [131, 98, 131], "LDA": [140, 116, 153], "HSE06": [132, 84, 118]}, "C44_C55_C66_GPa": {"r²SCAN+rVV10": [74, 75, 122], "r²SCAN": [80, 71, 116], "PBEsol": [65, 68, 115], "LDA": [75, 78, 127], "HSE06": [84, 69, 115]}, "Hill_bulk_and_shear_moduli_GPa": {"r²SCAN+rVV10": [208, 101], "r²SCAN": [199, 101], "PBEsol": [201, 93], "LDA": [222, 103], "HSE06": [196, 102]}, "gap_eV": {"r²SCAN+rVV10": 4.96, "r²SCAN": 4.98, "PBEsol": 4.38, "LDA": 4.34, "HSE06": 6.15}, "lattice_constants_A": {"r²SCAN+rVV10": [5.238, 4.999, 5.034], "r²SCAN": [5.259, 5.01, 5.049], "PBEsol": [5.234, 4.999, 5.033], "LDA": [5.182, 4.96, 4.988], "HSE06": [5.259, 5.014, 5.052]}, "what_explains_them_in_r²SCAN+rVV10": {"volume_per_cation_site_A3": 32.96, "density_g_per_cm3": 10.138, "by_element": {"Al": {"coordination": 5.1, "bond_A": 1.913, "bader_charge_e": 2.6, "mean_born_charge_e": 3.38, "shift_against_O_pm_per_MV_per_cm": 0.9, "shift_against_O_pm_per_percent_of_strain": -2.2}, "Hf": {"coordination": 6.6, "bond_A": 2.124, "bader_charge_e": 2.73, "mean_born_charge_e": 5.15, "shift_against_O_pm_per_MV_per_cm": 0.73, "shift_against_O_pm_per_percent_of_strain": -1.06}, "O": {"coordination": 3.3, "bond_A": 2.109, "bader_charge_e": -1.38, "mean_born_charge_e": -2.55}, "F": {"coordination": 2.3, "bond_A": 2.136, "bader_charge_e": -0.85, "mean_born_charge_e": -1.52, "shift_against_O_pm_per_MV_per_cm": -0.35, "shift_against_O_pm_per_percent_of_strain": -0.49}}, "largest_shear_stress_that_the_held_shape_leaves_GPa": 1.0, "anions'_mean_polar_shift_A": 0.256, "vacancies'_and_guest_anions'_sites": [{"what": "F", "bonded_sites": ["Al", "Hf", "Hf"], "nearest_dopant_A": 2.1}, {"what": "F", "bonded_sites": ["Al", "Hf", "Hf"], "nearest_dopant_A": 2.0}], "effective_polar_frequency_per_cm": 300, "ions'_part_of_the_permittivity_33": {"linear": 18.0, "between fields of ±1 MV/cm": 18.0}, "with_the_ions_clamped": {"e33_C_per_m2": 0.57, "C33_GPa": 457}, "ions'_part_of_e33_C_per_m2": {"linear": -2.14, "between strains of ±0.5%": -2.16}}}, "tetragonal (P4₂/nmc)": {"mean_static_permittivity": {"r²SCAN+rVV10": 65.1, "r²SCAN": 60.5, "PBEsol": 75.6, "LDA": 45.5, "HSE06": 51.7}, "static_permittivity's_principal_values": {"r²SCAN+rVV10": [18.3, 70.2, 106.9], "r²SCAN": [18.4, 44.4, 118.6], "PBEsol": [19.6, 80.4, 126.8], "LDA": [19.3, 56.3, 60.8], "HSE06": [18.5, 39.4, 97.1]}, "mean_optical_permittivity": {"r²SCAN+rVV10": 4.6, "r²SCAN": 4.56, "PBEsol": 4.99, "LDA": 5.02, "HSE06": 4.29}, "gap_eV": {"r²SCAN+rVV10": 4.98, "r²SCAN": 4.97, "PBEsol": 4.41, "LDA": 4.36, "HSE06": 6.11}, "lattice_constants_A": {"r²SCAN+rVV10": [5.185, 5.042, 5.033], "r²SCAN": [5.214, 5.058, 5.045], "PBEsol": [5.179, 5.041, 5.032], "LDA": [5.113, 4.997, 4.992], "HSE06": [5.207, 5.064, 5.056]}, "share_of_Hf_and_Zr_with_eight_bonds_of_those_that_vacancies_allow": {"r²SCAN+rVV10": 0.8, "r²SCAN": 0.5, "PBEsol": 0.8, "LDA": 0.83, "HSE06": 0.5}, "no_value": {"r²SCAN+rVV10": "It's unstable against some strain, so nothing that rests on its stiffness is given."}, "what_explains_them_in_r²SCAN+rVV10": {"volume_per_cation_site_A3": 32.89, "density_g_per_cm3": 10.158, "by_element": {"Al": {"coordination": 4.4, "bond_A": 1.843, "bader_charge_e": 2.6, "mean_born_charge_e": 3.23, "shift_against_O_pm_per_MV_per_cm": 1.64}, "Hf": {"coordination": 6.5, "bond_A": 2.126, "bader_charge_e": 2.74, "mean_born_charge_e": 5.19, "shift_against_O_pm_per_MV_per_cm": 2.75}, "O": {"coordination": 3.1, "bond_A": 2.103, "bader_charge_e": -1.38, "mean_born_charge_e": -2.57}, "F": {"coordination": 1.8, "bond_A": 2.052, "bader_charge_e": -0.84, "mean_born_charge_e": -1.51, "shift_against_O_pm_per_MV_per_cm": -1.01}}, "largest_shear_stress_that_the_held_shape_leaves_GPa": 0.4, "anions'_mean_tetragonal_shift_along_a_b_c_A": [0.3, 0.0, 0.05], "vacancies'_and_guest_anions'_sites": [{"what": "F", "bonded_sites": ["Al", "Hf", "Hf", "Hf"], "nearest_dopant_A": 2.1}, {"what": "F", "bonded_sites": ["Hf", "Hf", "Hf", "Hf"], "nearest_dopant_A": 4.0}], "effective_polar_frequency_per_cm": 159, "ions'_part_of_the_permittivity_33": {"linear": 65.7, "between fields of ±1 MV/cm": 63.7}}}, "monoclinic (P2₁/c)": {"mean_static_permittivity": {"r²SCAN+rVV10": 17.3, "r²SCAN": 17.7, "PBEsol": 18.1, "LDA": 17.3, "HSE06": 17.0}, "static_permittivity's_principal_values": {"r²SCAN+rVV10": [14.2, 18.2, 19.4], "r²SCAN": [14.6, 18.6, 19.9], "PBEsol": [14.9, 19.0, 20.4], "LDA": [14.2, 18.2, 19.5], "HSE06": [14.3, 17.7, 19.0]}, "mean_optical_permittivity": {"r²SCAN+rVV10": 4.44, "r²SCAN": 4.41, "PBEsol": 4.8, "LDA": 4.83, "HSE06": 4.15}, "Hill_bulk_and_shear_moduli_GPa": {"r²SCAN+rVV10": [207, 95]}, "gap_eV": {"r²SCAN+rVV10": 4.55, "r²SCAN": 4.6, "PBEsol": 3.96, "LDA": 3.9, "HSE06": 5.75}, "lattice_constants_A": {"r²SCAN+rVV10": [5.286, 5.085, 5.131], "r²SCAN": [5.31, 5.104, 5.133], "PBEsol": [5.284, 5.087, 5.134], "LDA": [5.228, 5.04, 5.099], "HSE06": [5.313, 5.115, 5.132]}, "what_explains_them_in_r²SCAN+rVV10": {"angles_deg": [90.0, 90.0, 99.0], "volume_per_cation_site_A3": 34.05, "density_g_per_cm3": 9.812, "by_element": {"Al": {"coordination": 5.6, "bond_A": 1.935, "bader_charge_e": 2.6, "mean_born_charge_e": 3.4, "shift_against_O_pm_per_MV_per_cm": 0.79}, "Hf": {"coordination": 6.6, "bond_A": 2.119, "bader_charge_e": 2.72, "mean_born_charge_e": 5.09, "shift_against_O_pm_per_MV_per_cm": 0.5}, "O": {"coordination": 3.3, "bond_A": 2.107, "bader_charge_e": -1.37, "mean_born_charge_e": -2.53}, "F": {"coordination": 2.6, "bond_A": 2.126, "bader_charge_e": -0.85, "mean_born_charge_e": -1.49, "shift_against_O_pm_per_MV_per_cm": -0.54}}, "largest_shear_stress_that_the_held_shape_leaves_GPa": 0.4, "vacancies'_and_guest_anions'_sites": [{"what": "F", "bonded_sites": ["Al", "Hf", "Hf"], "nearest_dopant_A": 2.1}, {"what": "F", "bonded_sites": ["Al", "Hf", "Hf"], "nearest_dopant_A": 2.0}], "effective_polar_frequency_per_cm": 341, "ions'_part_of_the_permittivity_33": {"linear": 13.6, "between fields of ±1 MV/cm": 13.6}}}}, "changes": {"from": "HfO2, stress-free", "the polar phase's mean static permittivity": {"r²SCAN+rVV10": 0.7, "r²SCAN": 0.5, "PBEsol": 0.8, "LDA": 0.9, "HSE06": 0.6, "methods_agree_on_the_sign": "yes"}, "the polar phase's e33, in C/m²": {"r²SCAN+rVV10": -0.18, "r²SCAN": -0.17, "PBEsol": -0.21, "LDA": -0.19, "HSE06": -0.16, "methods_agree_on_the_sign": "yes"}, "the polar phase's d33 with its plane clamped, in pm/V": {"r²SCAN+rVV10": -0.78, "r²SCAN": -0.58, "PBEsol": -1.08, "LDA": -0.89, "HSE06": -0.59, "methods_agree_on_the_sign": "yes"}, "the tetragonal phase's mean static permittivity": {"r²SCAN+rVV10": -14.5, "r²SCAN": -61.6, "PBEsol": -9.8, "LDA": -10.7, "HSE06": -29.6, "methods_agree_on_the_sign": "yes"}, "the monoclinic phase's mean static permittivity": {"r²SCAN+rVV10": 0.0, "r²SCAN": 0.1, "PBEsol": -0.1, "LDA": -0.2, "HSE06": 0.0, "methods_agree_on_the_sign": "too close to tell"}}, "r²SCAN+rVV10_structure_of_the_polar_phase": {"cell_A": [[10.477, 0.0, 0.0], [0.0, 9.998, 0.0], [0.0, 0.0, 10.069]], "fractional_positions": {"Al": "0.9937 0.9943 0.9887; 0.7909 0.4895 0.7256", "Hf": "0.9851 0.9904 0.5011; 0.0130 0.7581 0.7537; 0.0172 0.7625 0.2431; 0.9763 0.4921 0.9928; 0.9883 0.4935 0.4967; 0.0084 0.2526 0.7518; 0.0151 0.2540 0.2461; 0.7662 0.9891 0.7532; 0.7661 0.9914 0.2575; 0.7401 0.7639 0.0059; 0.7348 0.7568 0.5011; 0.7689 0.4916 0.2537; 0.7248 0.2725 0.9949; 0.7367 0.2635 0.5077; 0.4867 0.9932 0.9992; 0.4849 0.9934 0.5020; 0.5075 0.7567 0.7465; 0.5168 0.7560 0.2504; 0.4783 0.4916 0.0060; 0.4859 0.4912 0.5051; 0.5140 0.2589 0.7529; 0.5177 0.2592 0.2555; 0.2622 0.9913 0.7535; 0.2684 0.9900 0.2506; 0.2336 0.7578 0.0013; 0.2321 0.7577 0.5002; 0.2616 0.4900 0.7511; 0.2642 0.4876 0.2524; 0.2274 0.2526 0.0010; 0.2337 0.2571 0.5013", "O": "0.8594 0.8450 0.8675; 0.8840 0.8554 0.6218; 0.8660 0.8524 0.3708; 0.8969 0.8808 0.1127; 0.9272 0.5864 0.8107; 0.8167 0.5887 0.5688; 0.9355 0.5909 0.3183; 0.8172 0.5958 0.0756; 0.8478 0.3649 0.8642; 0.8890 0.3609 0.6234; 0.8681 0.3537 0.3737; 0.8806 0.3539 0.1193; 0.9281 0.0886 0.8416; 0.8213 0.0954 0.5827; 0.9311 0.0905 0.3256; 0.6138 0.8760 0.8757; 0.6336 0.8944 0.6271; 0.6173 0.8954 0.3760; 0.6431 0.8961 0.1260; 0.5667 0.6619 0.5707; 0.6841 0.6601 0.3205; 0.5687 0.6613 0.0667; 0.5950 0.3803 0.8898; 0.6465 0.3984 0.6430; 0.6190 0.3955 0.3840; 0.6313 0.3995 0.1325; 0.6761 0.1485 0.8318; 0.5689 0.1630 0.5726; 0.6848 0.1599 0.3271; 0.5684 0.1572 0.0797; 0.3618 0.8548 0.8746; 0.3827 0.8556 0.6262; 0.3676 0.8536 0.3761; 0.3934 0.8575 0.1244; 0.4328 0.5895 0.8229; 0.3182 0.5913 0.5732; 0.4343 0.5877 0.3216; 0.3133 0.5901 0.0758; 0.3534 0.3565 0.8780; 0.3859 0.3564 0.6283; 0.3674 0.3552 0.3797; 0.3815 0.3516 0.1292; 0.4312 0.0886 0.8219; 0.3172 0.0896 0.5731; 0.4342 0.0908 0.3245; 0.3175 0.0875 0.0692; 0.1073 0.8978 0.8859; 0.1329 0.8936 0.6295; 0.1159 0.8946 0.3777; 0.1477 0.8818 0.1334; 0.1798 0.6596 0.8215; 0.0671 0.6603 0.5719; 0.1814 0.6574 0.3225; 0.0626 0.6578 0.0655; 0.1049 0.3891 0.8736; 0.1355 0.3930 0.6243; 0.1168 0.3912 0.3736; 0.1308 0.3891 0.1235; 0.1789 0.1588 0.8196; 0.0668 0.1573 0.5741; 0.1828 0.1584 0.3208; 0.0607 0.1417 0.0713", "F": "0.8093 0.1034 0.0803; 0.6885 0.6310 0.8118"}}, "notes_on_the_results": {"doubts": ["In r²SCAN and HSE06 the tetragonal cell has distorted with the cell's own period, and only 50% of the Hf and Zr that could have eight bonds keep them. That can halve its permittivity. The other methods are in a less distorted form.", "In r²SCAN+rVV10 the tetragonal cell would deform if it were wholly free, so its permittivity is only that of a held cell. The other methods weren't tested for that.", "The methods disagree widely on the tetragonal phase's mean static permittivity: from 45.5 to 75.6.", "The tetragonal phase's atoms moved further after its cell was relaxed, which leaves a stress of 0.7 GPa in r²SCAN."]}, "run_times": ["one phase's search with PET-MAD, and its r²SCAN+rVV10 relaxations in our DFT code, 6 runs (96 atoms): 915 to 3,551 s each on 8 vCPUs (AMD EPYC).", "r²SCAN+rVV10 relaxations and responses to fields and strains, for 3 phases, in our DFT code (96 atoms): 4,649 s on 16 vCPUs (AMD EPYC).", "the phases relaxed again in r²SCAN, in our DFT code, with steps from PET-MAD (96 atoms): 217 s on 8 vCPUs (AMD EPYC).", "r²SCAN relaxations and responses to fields and strains, for 3 phases, in our DFT code (96 atoms): 3,048 s on 16 vCPUs (AMD EPYC).", "the phases relaxed again in PBEsol, in our DFT code, with steps from PET-MAD (96 atoms): 144 s on 8 vCPUs (AMD EPYC).", "PBEsol relaxations and responses to fields and strains, for 3 phases, in our DFT code (96 atoms): 1,953 s on 16 vCPUs (AMD EPYC).", "the phases relaxed again in LDA, in our DFT code, with steps from PET-MAD (96 atoms): 223 s on 8 vCPUs (AMD EPYC).", "LDA relaxations and responses to fields and strains, for 3 phases, in our DFT code (96 atoms): 1,865 s on 16 vCPUs (AMD EPYC).", "HSE06 relaxations and responses to fields and strains, for 3 phases, in our DFT code (96 atoms): 530 s on one H200."]}